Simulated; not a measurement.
{"formula": "DyRh2Ge2", "space_group": "I4/mmm", "property": "orbital make-up of the electronic states", "method": {"name": "r²SCAN, with Löwdin's projections of the states", "program": "our DFT code", "known_error": "In our tests on 61 crystals, our DFT code and VASP agreed within 0.05 eV on a centre and 1 point on a share nine times in ten, but another choice of orbitals often changes a share by 10 to 60% of itself, and typically moves a centre by 0.1 eV, or by 0.3 for an early metal's d and 0.7 for a metal's p."}, "notes": ["Our DFT code projects the states on free atoms' orbitals, made orthogonal by Löwdin's method, and our own script averages over energy, so counts and shares are approximate.", "A shell's centre is the mean energy of the middle 80% of its filled states, over all its element's atoms, and its marks are the means around their 10% and 90% points. Its count includes its share of the bonds, so a formally empty shell has one too.", "Energies are from the Fermi level, and states are counted down to −12 eV, or −17 for Dy 5d, Ge 4s and Ge 4p. A shell may have gaps between its marks, so its centre is a mean and needn't be a level. Weight in a distant band can pull a mark far out, and the centre too.", "Densities of states are of both spins, and are converged to about 5%, except beside narrow peaks and in dips. Those at the Fermi level are averaged over about 0.1 eV, so beside a steep edge they take in its tail.", "The rest of the states lies in shells that aren't named, such as most elements' outer s, or in no orbital, as between the atoms. Most metals' empty p shells aren't projected on, so their neighbours' counts and shares take in part of that weight.", "The d shell of Dy is wide enough to take in part of the neighbours' states, so its weight in the filled states and at the Fermi level can be too high.", "The remaining notes are on the crystal's structure and ground state.", "Dy is calculated as trivalent, with its 4f electrons held in the core, so their moment and levels are left out. Its PAW file is pslibrary's, regenerated with an added f projector that was set by agreement with VASP."], "values": {"filled_shells": {"Dy 5d": {"electrons_per_atom": 2.0, "centre_eV": -2.93, "lower_mark_eV": -8.3, "upper_mark_eV": -0.4}, "Rh 4d": {"electrons_per_atom": 8.4, "centre_eV": -3.18, "lower_mark_eV": -5.3, "upper_mark_eV": -1.5}, "Ge 4s": {"electrons_per_atom": 1.3, "centre_eV": -9.76, "lower_mark_eV": -11.2, "upper_mark_eV": -4.9}, "Ge 4p": {"electrons_per_atom": 2.8, "centre_eV": -4.03, "lower_mark_eV": -6.6, "upper_mark_eV": -1.3}}, "states_at_the_fermi_level_per_eV_per_atom": 0.48, "mean_states_per_eV_per_atom_in_ranges_from_the_fermi_level": {"−1.5 to 0 eV": 0.44, "−0.3 to 0 eV": 0.38, "0 to 0.3 eV": 0.49, "0 to 1.5 eV": 0.51}, "shares_at_the_fermi_level_percent": {"Rh 4d": 41, "Dy 5d": 30, "Ge 4p": 21, "Ge 4s": 2, "the rest": 6}, "states_at_the_fermi_level_per_eV_per_atom_of_its_element": {"Dy 5d": 0.71, "Rh 4d": 0.5, "Ge 4s": 0.024, "Ge 4p": 0.26}}, "structure": {"cell": {"a": 4.103, "c": 10.281}, "sites": [["Dy", "2a", 0, 0, 0], ["Rh", "4d", 0, 0.5, 0.25], ["Ge", "4e", 0, 0, 0.3783]], "relaxed_in": "r²SCAN", "starting_structure": "a calculated one from the Materials Project"}, "ground_state": {"method": "r²SCAN", "program": "our DFT code", "energy_above_hull_meV_per_atom": 0, "magnetic_order_without_4f_moments": "none"}, "notes_on_the_results": {"notes": ["Within 1.5 eV of the Fermi level the density of states, per eV and atom and averaged over about 0.1 eV, is highest (0.74) at −1.40 eV. Within 1.5 eV of the Fermi level it is lowest (0.32) at the upper end of that range."]}, "run_times": {"this_property": ["Our DFT code, r²SCAN single point with density of states (5 atoms, 9×9×9 k-mesh, 17×17×17 k-mesh for the density of states): 33 s on 4 vCPUs (AMD EPYC)."]}}